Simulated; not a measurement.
{"formula": "Rb2KVCl6", "space_group": "C2/m", "property": "band gap", "method": {"name": "HSE06, without phonons or spin–orbit coupling", "program": "dft", "known_error": "In our tests on 44 magnetic insulators of 3d metals, HSE06 missed the measured gap, mostly an edge of absorption, by 0.7 eV on average, and was usually too wide."}, "notes": ["The least direct gap is taken within one spin.", "Excitations within a partly filled d shell can absorb light far below this gap.", "Coordinates of k are in the reciprocal axes of the conventional cell.", "The remaining notes are on the crystal's structure and ground state.", "r²SCAN+U+rVV10 can choose the wrong magnetic order, or give one to a crystal that really has none.", "With a U, an order of the d orbitals can distort a crystal far more than it really does."], "caution": "The crystal's structure or ground state is in some doubt; see the notes after the results.", "values": {"band_gap_eV": 3.05, "gap_type": "indirect", "valence_top_at": "zone-boundary point k = (0.5, 0.5, −0.5)", "conduction_bottom_at": "Γ", "least_direct_gap_eV": 3.14, "least_direct_gap_at": "zone-boundary point k = (0, 0, 0.5)", "sizes_of_the_largest_moments_within_atomic_spheres_μB": {"V": 1.75}}, "structure": {"cell": {"a": 12.546, "b": 7.233, "c": 7.646, "beta": 123.71}, "sites": [["Rb", "4i", 0.2413, 0, 0.7388], ["K", "2a", 0, 0, 0], ["V", "2d", 0, 0.5, 0.5], ["Cl", "4i", 0.2813, 0, 0.2044], ["Cl", "8j", 0.0468, 0.2672, 0.3304]], "relaxed_in": "r²SCAN+U+rVV10 (U = 1 eV on V)", "starting_structure": "a calculated one from the Alexandria database"}, "ground_state": {"method": "r²SCAN+U+rVV10", "program": "dft", "energy_above_hull_meV_per_atom": 20, "band_gap_eV": 1.58, "magnetic_order": "ferromagnetic", "kind_of_order_is_decided_in_this_method": false}, "notes_on_the_results": {"notes": ["Both edges belong to the majority spin.", "The remaining notes are on the crystal's structure and ground state.", "The crystal's relaxation moved far from the starting structure.", "The crystal's relaxation began in space group Fm-3m with 10 atoms in the primitive cell, and didn't keep that symmetry.", "The magnetic order is undecided, since the lowest states are too close to rank with confidence. The spins lie 7.2 Å or more apart and hardly couple, so they would be paramagnetic at all but the lowest temperatures.", "The gap depends on the order: in r²SCAN+U+rVV10 and on the same k-points, another state, with opposed spins and no net moment, has a gap that is 0.05 eV wider."]}, "run_times": {"this_property": ["HSE06 single point with band energies (10 atoms, 3×3×3 k-mesh, bands at 6 k-points, spin-polarised): 25 s on 16 vCPUs (AMD EPYC)."]}}